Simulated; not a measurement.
{"formula": "Ca2Pd6As3", "space_group": "P-62m", "property": "plasma frequency and Fermi velocity", "method": {"name": "r²SCAN", "program": "The DFT code and BoltzTraP2 26.3.1", "known_error": "In our tests on 28 metals, its plasma frequencies missed the measured ones by 13% in the median and were mostly too high, most of all in the magnets Fe and FeSn, at 1.7 and 2.6 times the measured."}, "notes": ["BoltzTraP2 interpolated the bands from 96 irreducible k-points. The sums over the Fermi surface are at 300 K, without spin–orbit coupling. The plasma frequency is Drude's, unscreened. All electrons are taken to have one mean free path λ, which isn't calculated. Correlations that make electrons heavier are left out."], "values": {"plasma_frequency_eV": 2.89, "rms_fermi_velocity_1e5_m_per_s": 4.99, "resistivity_times_mean_free_path_1e-16_ohm_m2": 30.6, "lowest_plasma_frequency_eV": 2.63, "highest_plasma_frequency_eV": 3.34, "resistivity_times_mean_free_path_along_best_axis_1e-16_ohm_m2": 21.3, "resistivity_times_mean_free_path_along_worst_axis_1e-16_ohm_m2": 39.0}, "structure": {"cell": {"a": 7.352, "c": 4.347}, "sites": [["Ca", "2c", "1/3", "2/3", 0], ["Pd", "3f", 0.2136, 0, 0], ["Pd", "3g", 0.7077, 0, 0.5], ["As", "3g", 0.373, 0, 0.5]], "relaxed_in": "r²SCAN", "starting_structure": "a calculated one from the Open Quantum Materials Database"}, "ground_state": {"method": "r²SCAN", "program": "dft", "energy_above_hull_meV_per_atom": 0, "magnetic_order": "none"}, "notes_on_the_results": {"notes": ["The plasma frequency is 2.63 eV in the ab plane and 3.34 along c, with a root mean square of 2.89. On their own k-mesh, these sums have 0.24 states per eV and atom at the Fermi level.", "The resistivity times λ is 39.0 × 10⁻¹⁶ Ω m² in the ab plane and 21.3 along c, with a harmonic mean of 30.6."]}, "run_times": {"this_property": ["r²SCAN single point with band energies (11 atoms, 243 k-points, bands at 48 k-points): 32 s on 4 vCPUs (AMD EPYC).", "r²SCAN single point with band energies, 2 runs (11 atoms, 243 k-points): 18 s (bands at 96 k-points) and 39 s (bands at 320 k-points) on 16 vCPUs (AMD EPYC).", "BoltzTraP2, band interpolation and Boltzmann transport, 2 runs (11 atoms): 3 s (5 bands, 48 irreducible k-points) and 3 s (6 bands, 96 irreducible k-points) on 4 vCPUs (AMD EPYC).", "Together these used 18 vCPU-minutes."]}}